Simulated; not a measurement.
{"formula": "Ti6Rh5Ga", "space_group": "Immm", "property": "orbital make-up of the electronic states", "method": {"name": "r²SCAN, with Löwdin's projections of the states", "program": "our DFT code", "known_error": "In our tests on 61 crystals, our DFT code and VASP agreed within 0.05 eV on a centre and 1 point on a share nine times in ten, but another choice of orbitals often changes a share by 10 to 60% of itself, and typically moves a centre by 0.1 eV, or by 0.3 for an early metal's d and 0.7 for a metal's p."}, "notes": ["Our DFT code projects the states on free atoms' orbitals, made orthogonal by Löwdin's method, and our own script averages over energy, so counts and shares are approximate.", "A shell's centre is the mean energy of the middle 80% of its filled states, over all its element's atoms, and its marks are the means around their 10% and 90% points. Its count includes its share of the bonds, so a formally empty shell has one too.", "Energies are from the Fermi level, and states are counted down to −12 eV, or −17 for Ti 3d, Ga 4s and Ga 4p. A shell may have gaps between its marks, so its centre is a mean and needn't be a level. Weight in a distant band can pull a mark far out, and the centre too.", "Densities of states are of both spins, and are converged to about 5%, except beside narrow peaks and in dips. Those at the Fermi level are averaged over about 0.1 eV, so beside a steep edge they take in its tail.", "The rest of the states lies in shells that aren't named, such as most elements' outer s, or in no orbital, as between the atoms. Most metals' empty p shells aren't projected on, so their neighbours' counts and shares take in part of that weight."], "caution": "The crystal's structure or ground state is in some doubt; see the notes after the results.", "structure": {"cell": {"a": 4.099, "b": 7.079, "c": 12.271}, "sites": [["Ti", "4g", 0, 0.2416, 0], ["Ti", "8l", 0, 0.2554, 0.3315], ["Rh", "2b", 0, 0.5, 0.5], ["Rh", "4i", 0, 0, 0.17], ["Rh", "4j", 0.5, 0, 0.3396], ["Ga", "2c", 0.5, 0.5, 0]], "relaxed_in": "r²SCAN", "starting_structure": "a calculated one from the Alexandria database"}, "values": {"filled_shells": {"Ti 3d": {"electrons_per_atom": 2.8, "centre_eV": -2.23, "lower_mark_eV": -4.6, "upper_mark_eV": -0.2}, "Rh 4d": {"electrons_per_atom": 8.3, "centre_eV": -3.32, "lower_mark_eV": -4.7, "upper_mark_eV": -1.7}, "Ga 4s": {"electrons_per_atom": 1.2, "centre_eV": -7.36, "lower_mark_eV": -8.5, "upper_mark_eV": -3.0}, "Ga 4p": {"electrons_per_atom": 2.7, "centre_eV": -3.12, "lower_mark_eV": -5.4, "upper_mark_eV": -0.8}}, "states_at_the_fermi_level_per_eV_per_atom": 0.85, "mean_states_per_eV_per_atom_in_ranges_from_the_fermi_level": {"−1.5 to 0 eV": 0.64, "−0.3 to 0 eV": 0.95, "0 to 0.3 eV": 0.95, "0 to 1.5 eV": 1.22}, "shares_at_the_fermi_level_percent": {"Ti 3d": 69, "Rh 4d": 19, "Ga 4p": 2, "the rest": 10}, "states_at_the_fermi_level_per_eV_per_atom_of_its_element": {"Ti 3d": 1.18, "Rh 4d": 0.39, "Ga 4s": 0.019, "Ga 4p": 0.2}}, "ground_state": {"method": "r²SCAN", "program": "our DFT code", "energy_above_hull_meV_per_atom": 65, "magnetic_order": "antiferromagnetic"}, "notes_on_the_results": {"notes": ["Within 1.5 eV of the Fermi level the density of states, per eV and atom and averaged over about 0.1 eV, is highest (1.84) at +1.45 eV. Within 1.5 eV of the Fermi level it is lowest (0.40) at −1.05 eV.", "The remaining notes are on the crystal's structure and ground state.", "DFT often gives a metal weak moments that the real one lacks, so this one's may not be real."]}, "run_times": {"this_property": ["Our DFT code, r²SCAN single point with density of states (12 atoms, 9×9×9 k-mesh, 17×17×17 k-mesh for the density of states, spin-polarised): 4.4 min on 16 vCPUs (AMD EPYC)."]}}